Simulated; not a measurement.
{"title": "Later ligand exchange, on amorphous InGaZnO₄ with 6.9 OH per nm²: first Ta(NtBu)(NEt₂)₃ binds at O–H and loses NEt₂ as HNEt₂; and in this step the grafted group loses NEt₂ as HNEt₂ to another O–H", "sort": "later ligand exchange", "process": "Steps of this sort occur in a precursor's half-cycle of atomic layer deposition. These molecules and this surface are one of many combinations that were calculated for comparison, and need not be a working process.", "equation": "O–H* + O–Ta(NtBu)(NEt₂)₂* → (O)₂Ta(NtBu)(NEt₂)* + HNEt₂", "notation": "A star marks what is bound to the surface. The atoms before a grafted atom count the surface's hydrogens that its ligands have taken, and it may be bonded to more. NtBu is tert-butylimido and NEt₂ is diethylamido.", "surface": "amorphous InGaZnO₄ with 6.9 OH per nm², carrying the product of O–H* + Ta(NtBu)(NEt₂)₃ → O–Ta(NtBu)(NEt₂)₂* + HNEt₂. Its Ta atom is bonded to two O of the face's own", "molecules": ["Ta(NtBu)(NEt₂)₃, (tert-butylimido)tris(diethylamido)tantalum (TBTDET)", "HNEt₂, diethylamine"], "series": [{"series": "on several surfaces: first Ta(NtBu)(NEt₂)₃ binds at X–H and loses NEt₂ as HNEt₂; and in this step the grafted group loses NEt₂ as HNEt₂ to another X–H", "what_changes": "the surface", "here": "amorphous InGaZnO₄ with 6.9 OH per nm²"}, {"series": "on amorphous InGaZnO₄ with 6.9 OH per nm²: Ta(NtBu)(NEt₂)₃ loses one NEt₂ after another, the first as it arrives from the gas", "what_changes": "the number of ligands already lost", "here": 1}], "method": {"slab": "The slab was cut from a glass that the learned potential PET-MAD-S 1.6 quenched from the melt, and that r²SCAN+rVV10 relaxed to zero stress. Its lower part is held, and carries three split water molecules. That potential placed the water, and annealed the slab, and r²SCAN+rVV10 then chose among several forms. This is one patch of 1.2 nm² of one glass, whose sites differ from each other and from other patches'. For this record DFT relaxed all but the 49 held atoms of the slab's 149 (Ga₁₂In₁₂TaZn₁₂C₁₂H₄₂N₃O₅₅), in a periodic cell of 10.83 by 10.76 Å at 88° (1.16 nm²) that is 30 Å high.", "dft": "Plane-wave PAW DFT in our DFT code, with a cutoff of 540 eV (around which the plane waves fade out), the Γ point alone, Gaussian smearing of 0.01 eV and a dipole correction. Each gas is one molecule in a box, at the same cutoff. Structures were converged on r²SCAN+rVV10's own forces, to 0.03 eV/Å unless a doubt says otherwise, by our optimiser, in which a learned potential only chooses the next point. Each energy is then a single point with a search for lower electronic states, magnetic ones included. The values in HSE06-D3(BJ), rev-vdW-DF2 and RPBE are such single points on r²SCAN+rVV10's structures, and not those methods' own minima or saddles. RPBE has no dispersion term, so can put a state that dispersion binds, as it does a large adsorbed molecule, far too high. The values on a finer k-mesh are single points on the same structures. VASP 6.6.1 repeated r²SCAN+rVV10's single points, with its own PAW datasets and a cutoff of 600 eV.", "search": "Paths were searched with the potential PET-MAD (PET-MAD-S 1.6, learned from r²SCAN without spin), with D3(BJ) added. From 28 choices of reacting atoms it relaxed 235 poses with the bonds half made, tried to climb from 33 of them to saddles, and drove the bonds from 20 other starts, and found 39 paths, repeats included. The choices were of these sorts: at an OH bonded to one Ga and one In, with that group's own hydrogen; at an OH bonded to one Ga, with that group's own hydrogen; at an OH bonded to two Zn, with that group's own hydrogen; at an OH bonded to one In and one Zn, with that group's own hydrogen; at an OH bonded to one In and one Zn, with the proton of a neighbour, an OH bonded to two Zn; at an OH bonded to two Zn, with the proton of a neighbour, an OH bonded to one In and one Zn; at an OH bonded to one Ga, with the proton of a neighbour, an OH bonded to one Ga and one In; at an O atom bonded to three Ga, with the proton of a neighbour, an OH bonded to one Ga; and 5 more. A second learned potential made 192 further searches for saddles. 9 of the lowest paths were then tried in DFT. The record gives one that runs downhill from the gas if there is one, and otherwise the lowest, preferring those without side reactions. Each saddle has a negative curvature in DFT, and was followed down on both sides. A lower path, or another reaction altogether, may exist.", "zero_point_terms": "They are harmonic, from the vibrations of 17 atoms at and around the reacting bonds, with all the others held. Each is for r²SCAN+rVV10's own states, and needn't suit a method whose value is between others. None is given for a value whose free molecule isn't wholly among those atoms.", "warnings": "The optimiser's points go through the program's interface for dynamics, which can warn of a trajectory's energy whenever the search jumps to an unrelated structure. A real change of electronic state at a given structure shows against its single point, and is then listed as a doubt."}, "known_errors": ["This sort of step missed our check against measurements. Against 4 measured apparent activation energies, of silanes with silica's OH and of water with Al–CH₃, with zero-point terms added, r²SCAN+rVV10 was off by 0.27 eV on average (31% of their mean size), and too low in 2. On the same structures the error was 0.26 eV (30%) in HSE06-D3(BJ), 0.28 eV (33%) in rev-vdW-DF2, 0.48 eV (56%) in RPBE. Of 5 differences over 0.3 eV between those cases, r²SCAN+rVV10 had the right sign in 3, and was off by 0.45 eV (55%) on average. One reference was measured in supercritical CO₂, and one is our slope through two measured rates. No barrier of a metal precursor, or on a nitride, was checked. As a rough test of energies, one molecule's ligand exchanges in r²SCAN+rVV10 released this share of a whole cycle's measured heat, which includes the film's condensation: 72% for Al₂O₃.", "In 97 random steps of this kind, searched with one potential, a second search with twice the tries found a path more than 0.1 eV lower, or one with no barrier, in 16, where barriers averaged 0.9 eV. Three slower ones hadn't ended, and neither search can find a mechanism that wasn't among its routes.", "On our structures, mostly of non-metals, VASP's single points repeated 133 of r²SCAN+rVV10's barriers to 0.008 eV on average (1% of their mean size), and 159 reaction energies to 0.012 eV (1%). A finer k-mesh moved such values by under 0.01 eV on average (under 1%), and by 0.17 eV at most.", "Energies are electronic ones, extrapolated to no smearing, with no zero-point, thermal or entropy terms and no spin–orbit coupling. They hold for this slab and coverage, and the slab's size wasn't varied for this case."], "doubts": ["Some of these results are doubtful; see the notes after them."], "reacting_bonds": {"site_and_mechanism": "with the proton of an OH bonded to one Ga, the Ta keeping the bonds that it has", "bonds_to_form": ["H101–N122"], "bonds_to_break": ["O66–H101"], "bonds_free_to_break_or_stay": ["Ga81–N122", "Ta105–N122"]}, "outcome": "One saddle was found on the path. The path's largest rise is from the surface before the step to the products apart.", "values": [{"quantity": "barrier", "definition": "The energy of the saddle less that of the surface before the step. The path itself starts 0.86 eV above the latter, and no barrier between those two was calculated.", "eV": {"r²SCAN+rVV10": 0.95, "HSE06-D3(BJ)": 0.99, "rev-vdW-DF2": 0.88, "RPBE": 0.76, "r²SCAN+rVV10 on a finer k-mesh": 0.96, "r²SCAN+rVV10 in VASP": 0.96}, "agreement": "The slab's 3 methods with dispersion span 0.11 eV, or 12% of r²SCAN+rVV10's value.", "zero_point_term_to_add_eV": {"r²SCAN+rVV10": -0.09}}, {"quantity": "reverse barrier", "definition": "The energy of the saddle less that of the path's end.", "eV": {"r²SCAN+rVV10": 0.15, "HSE06-D3(BJ)": 0.11, "rev-vdW-DF2": 0.12, "RPBE": 0.01, "r²SCAN+rVV10 on a finer k-mesh": 0.15, "r²SCAN+rVV10 in VASP": 0.14}, "agreement": "The slab's 3 methods with dispersion span 0.04 eV, or 27% of r²SCAN+rVV10's value.", "zero_point_term_to_add_eV": {"r²SCAN+rVV10": -0.15}}, {"quantity": "largest rise", "definition": "Each method's own largest rise from one state to a later one, between the reactants and the products, among the states that it calculated. In r²SCAN+rVV10 it's from the surface before the step to the products apart.", "eV": {"r²SCAN+rVV10": 1.32, "HSE06-D3(BJ)": 1.24, "rev-vdW-DF2": 1.14, "RPBE": 0.76, "r²SCAN+rVV10 on a finer k-mesh": 1.32, "r²SCAN+rVV10 in VASP": 1.36}, "agreement": "The slab's 3 methods with dispersion span 0.18 eV, or 14% of r²SCAN+rVV10's value."}, {"quantity": "reaction energy", "definition": "The energy of the products apart less that of the surface before the step. It's negative where the step releases energy. The surface after was relaxed from this path's end, and may not be in its lowest form.", "eV": {"r²SCAN+rVV10": 1.32, "HSE06-D3(BJ)": 1.24, "rev-vdW-DF2": 1.14, "RPBE": -0.37, "r²SCAN+rVV10 on a finer k-mesh": 1.32, "r²SCAN+rVV10 in VASP": 1.36}, "agreement": "The slab's 3 methods with dispersion agree on the sign, and span 0.18 eV, or 14% of r²SCAN+rVV10's value. RPBE, without dispersion, has the opposite sign to r²SCAN+rVV10."}, {"quantity": "reaction energy before anything leaves", "definition": "The energy of the path's end less that of the surface before the step.", "eV": {"r²SCAN+rVV10": 0.8, "HSE06-D3(BJ)": 0.88, "rev-vdW-DF2": 0.76, "RPBE": 0.76, "r²SCAN+rVV10 on a finer k-mesh": 0.81, "r²SCAN+rVV10 in VASP": 0.81}, "agreement": "The slab's 3 methods with dispersion agree on the sign, and span 0.12 eV, or 15% of r²SCAN+rVV10's value. RPBE, without dispersion, has the same sign as r²SCAN+rVV10.", "zero_point_term_to_add_eV": {"r²SCAN+rVV10": 0.06}}, {"quantity": "desorption energy of what leaves", "definition": "The energy of the products apart less that of the path's end. It includes the surface's relaxation afterwards, and no barrier to it was searched for.", "eV": {"r²SCAN+rVV10": 0.52, "HSE06-D3(BJ)": 0.36, "rev-vdW-DF2": 0.38, "RPBE": -1.13, "r²SCAN+rVV10 on a finer k-mesh": 0.51, "r²SCAN+rVV10 in VASP": 0.55}, "agreement": "The slab's 3 methods with dispersion agree on the sign, and span 0.16 eV, or 31% of r²SCAN+rVV10's value. RPBE, without dispersion, has the opposite sign to r²SCAN+rVV10."}], "rate_constants": {"about": "log₁₀ of rates in s⁻¹ over one saddle at one site, by harmonic transition-state theory. Each takes its method's energies, and r²SCAN+rVV10's quantum vibrations of the atoms that the zero-point terms cover, with those under 50 cm⁻¹ raised to that. The spread is that of the methods with dispersion. It isn't the whole error, since tunnelling, other paths, anharmonic motion and the other atoms' entropy are left out. None is given where a barrier is too low for the theory, or from a molecule that the method binds by under 3kT. They haven't been checked against measurements, and aren't rates of growth or etching.", "tables": [{"of": "From the surface before the step over the saddle. The products lie above this saddle, so the whole step can be far slower.", "rates": [{"celsius": 100, "log10_per_second": {"r²SCAN+rVV10": 0.6, "HSE06-D3(BJ)": 0.1, "rev-vdW-DF2": 1.6, "RPBE": 3.2}, "spread_in_decades": 1.5}, {"celsius": 200, "log10_per_second": {"r²SCAN+rVV10": 3.1, "HSE06-D3(BJ)": 2.7, "rev-vdW-DF2": 3.8, "RPBE": 5.1}, "spread_in_decades": 1.1}, {"celsius": 300, "log10_per_second": {"r²SCAN+rVV10": 4.7, "HSE06-D3(BJ)": 4.3, "rev-vdW-DF2": 5.3, "RPBE": 6.3}, "spread_in_decades": 1.0}, {"celsius": 400, "log10_per_second": {"r²SCAN+rVV10": 5.8, "HSE06-D3(BJ)": 5.5, "rev-vdW-DF2": 6.3, "RPBE": 7.2}, "spread_in_decades": 0.8}]}]}, "notes": ["A separate search over sites and conformers found no product of this equation alone that lies more than 0.05 eV below this path's."], "states": {"about": "All of these are r²SCAN+rVV10's, unless a key names another method. An atom's number is its place in the cell, and a bonded neighbour is any atom within about 1.3 times the sum of the covalent radii, which at a saddle can be a mere contact. Energies count from the surface before the step, with any arriving gas far away. An imaginary wavenumber is from DFT's curvature along a direction that the optimiser's model gave, so its size is a lower limit. A slab's gap and edges are those of the whole thin slab at its k-points, surface states and underside included, so they aren't the material's own. Where a molecule has no bound empty level, its LUMO is a state of its box. The dipole is the whole cell's, and is positive where its positive end is on top.", "in_order": [{"state": "the surface before the step", "is": "a minimum", "energy_eV": 0.0, "lengths_Å": {"H101–N122": 3.92, "O66–H101": 0.97, "Ga81–N122": 1.99, "Ta105–N122": 2.24}, "bonded_neighbours_Å": {"O66": "H101 0.97, Ga81 1.84", "Ga81": "O66 1.84, O67 1.85, O79 1.89, N122 1.99", "H101": "O66 0.97", "Ta105": "N110 1.80, N137 1.98, N122 2.24, O82 2.00, O69 2.14", "N122": "C121 1.50, C123 1.50, Ga81 1.99, Ta105 2.24"}, "bader_charges_e": {"O66": -1.25, "Ga81": 1.89, "H101": 0.57, "Ta105": 2.62, "N122": -1.23}, "gap_eV": {"r²SCAN+rVV10": 1.59, "HSE06-D3(BJ)": 2.48}, "band_edges_from_the_vacuum_eV": {"r²SCAN+rVV10": {"highest_filled": -5.29, "lowest_empty": -3.7}, "HSE06-D3(BJ)": {"highest_filled": -5.89, "lowest_empty": -3.42}}, "dipole_e_Å": -0.17}, {"state": "the path's start", "is": "a minimum", "energy_eV": 0.86, "lengths_Å": {"H101–N122": 1.92, "O66–H101": 0.99, "Ga81–N122": 3.2, "Ta105–N122": 2.06}, "other_bonds_since_the_reactants": "O66–Ga70 and O69–Ga81 formed"}, {"state": "the saddle", "is": "a saddle", "energy_eV": 0.95, "lengths_Å": {"H101–N122": 1.33, "O66–H101": 1.19, "Ga81–N122": 3.17, "Ta105–N122": 2.13}, "angles_deg": {"O66–H101–N122": 170, "Ga81–N122–H101": 39, "Ta105–N122–H101": 103}, "imaginary_wavenumber_per_cm": 729, "bonded_neighbours_Å": {"O66": "H101 1.19, Ga81 1.83, Ga70 2.01", "Ga81": "O67 1.80, O66 1.83, O79 1.86, O69 1.94", "H101": "O66 1.19, N122 1.33", "Ta105": "N110 1.79, N137 1.99, N122 2.13, O82 1.96, O69 2.32", "N122": "H101 1.33, C123 1.48, C121 1.49, Ta105 2.13"}, "bader_charges_e": {"O66": -1.26, "Ga81": 1.9, "H101": 0.56, "Ta105": 2.6, "N122": -1.21}, "gap_eV": {"r²SCAN+rVV10": 1.7, "HSE06-D3(BJ)": 2.61}, "dipole_e_Å": 0.16, "other_bonds_since_the_reactants": "Ga57–O79, O66–Ga70 and O69–Ga81 formed"}, {"state": "the path's end", "is": "a minimum", "energy_eV": 0.8, "lengths_Å": {"H101–N122": 1.06, "O66–H101": 1.71, "Ga81–N122": 3.2, "Ta105–N122": 2.26}, "bonded_neighbours_Å": {"O66": "Ga81 1.80, Ga70 1.93", "Ga81": "O66 1.80, O67 1.81, O79 1.85, O69 1.98", "H101": "N122 1.06", "Ta105": "N110 1.79, N137 1.98, N122 2.26, O82 1.97, O69 2.21", "N122": "H101 1.06, C123 1.49, C121 1.49, Ta105 2.26"}, "bader_charges_e": {"O66": -1.27, "Ga81": 1.88, "H101": 0.47, "Ta105": 2.61, "N122": -1.17}, "gap_eV": {"r²SCAN+rVV10": 1.92, "HSE06-D3(BJ)": 3.05}, "dipole_e_Å": 0.43, "other_bonds_since_the_reactants": "Ga57–O79, O66–Ga70 and O69–Ga81 formed"}, {"state": "the surface after the step", "is": "a minimum", "bonded_neighbours_Å": {"O66": "Ga81 1.80, Ta105 1.95", "Ga81": "O66 1.80, O67 1.81, O79 1.88, O69 1.93", "Ta105": "N110 1.78, N137 1.99, O66 1.95, O82 2.02, O69 2.50"}, "bader_charges_e": {"O66": -1.24, "Ga81": 1.91, "Ta105": 2.63}, "gap_eV": {"r²SCAN+rVV10": 1.01, "HSE06-D3(BJ)": 1.9}, "band_edges_from_the_vacuum_eV": {"r²SCAN+rVV10": {"highest_filled": -5.27, "lowest_empty": -4.26}, "HSE06-D3(BJ)": {"highest_filled": -5.88, "lowest_empty": -3.98}}, "dipole_e_Å": -0.51, "other_bonds_since_the_reactants": "O66–Ta105 and O69–Ga81 formed"}, {"state": "the leaving gas", "is": "a molecule of C₄H₁₁N", "lengths_Å": {"H101–N122": 1.02}, "bonded_neighbours_Å": {"H101": "N122 1.02", "N122": "H101 1.02, C123 1.46, C121 1.46"}, "bader_charges_e": {"H101": 0.33, "N122": -1.04}, "homo_lumo_gap_eV": {"r²SCAN+rVV10": 5.15, "HSE06-D3(BJ)": 5.58}}]}, "structures": {"about": "Positions in Å of the reacting groups and the atoms that hold them, with the vacuum along +z. The slab is periodic in its plane, so two bonded atoms may be printed a cell apart. The minima and saddles are r²SCAN+rVV10's.", "the path's start": "O66 7.73 4.67 16.82; O67 8.15 7.98 16.06; O69 10.29 6.61 16.95; Ga70 8.37 3.53 15.13; O79 9.30 5.25 14.87; Ga81 8.55 6.24 16.26; O82 11.57 4.38 17.02; H101 8.13 4.56 17.72; Ta105 11.02 5.26 18.73; N110 11.63 3.99 19.83; C120 6.88 6.62 19.34; C121 8.40 6.57 19.51; N122 9.03 5.26 19.27; C123 8.47 4.19 20.11; C124 8.64 4.43 21.61; H125 6.54 7.66 19.41; H126 6.36 6.05 20.12; H127 6.56 6.23 18.37; H128 8.64 6.92 20.52; H129 8.86 7.29 18.83; H130 7.40 4.06 19.89; H131 8.97 3.26 19.83; H132 8.06 5.28 21.96; H133 8.30 3.55 22.17; H134 9.69 4.60 21.84; N137 11.91 6.87 19.52", "the saddle": "O66 7.84 4.66 16.77; O67 8.15 7.99 16.03; O69 10.24 6.57 16.91; Ga70 8.36 3.53 15.19; O79 9.33 5.28 14.75; Ga81 8.50 6.23 16.12; O82 11.60 4.39 17.01; H101 8.32 4.73 17.85; Ta105 10.91 5.21 18.66; N110 11.49 3.96 19.80; C120 6.65 6.36 19.27; C121 8.17 6.34 19.39; N122 8.82 5.05 19.05; C123 8.30 3.92 19.87; C124 8.44 4.12 21.36; H125 6.29 7.38 19.37; H126 6.17 5.75 20.04; H127 6.33 5.98 18.29; H128 8.47 6.64 20.40; H129 8.59 7.10 18.72; H130 7.25 3.75 19.60; H131 8.85 3.03 19.56; H132 7.80 4.93 21.73; H133 8.14 3.21 21.89; H134 9.47 4.34 21.62; N137 11.68 6.85 19.49", "the path's end": "O66 7.89 4.62 16.76; O67 8.15 7.96 15.96; O69 10.22 6.58 16.93; Ga70 8.35 3.52 15.24; O79 9.37 5.32 14.71; Ga81 8.47 6.19 16.08; O82 11.60 4.42 17.02; H101 8.23 5.10 18.36; Ta105 10.81 5.27 18.61; N110 11.06 3.91 19.74; C120 6.63 7.07 19.13; C121 8.15 6.96 19.23; N122 8.65 5.56 19.22; C123 8.13 4.77 20.37; C124 8.54 5.35 21.71; H125 6.35 8.10 18.90; H126 6.13 6.77 20.05; H127 6.26 6.44 18.32; H128 8.53 7.44 20.14; H129 8.60 7.48 18.39; H130 7.04 4.71 20.29; H131 8.53 3.77 20.26; H132 8.06 6.31 21.92; H133 8.23 4.66 22.51; H134 9.62 5.47 21.77; N137 11.87 6.67 19.53"}, "notes_on_the_results": {"doubts": ["The path's start lies 0.86 eV above the surface before the step. No path up to it was converged, so a higher saddle may lie there.", "Another proposed path, which might be lower, came to nothing in DFT. The path has a hump, at which no saddle was found."]}, "run_times": ["search for the lowest product with the learned potential PET-MAD and D3(BJ), 2 runs (149 to 165 atoms): 715 to 1,324 s each on 16 vCPUs (AMD EPYC, Intel Xeon).", "first guesses at the step's saddles with the learned potential PET-MAD and D3(BJ), 2 runs (149 to 165 atoms): 1,008 to 1,405 s each on 16 vCPUs (AMD EPYC, Intel Xeon).", "relaxations with a learned potential, and not DFT, 2 runs (133 to 149 atoms): 23 to 67 s each on one shared H100.", "checks of the proposed structures with the learned potential PET-MAD and D3(BJ), 3 runs (149 to 165 atoms): 130 to 412 s each on 8 vCPUs (AMD EPYC).", "r²SCAN+rVV10 relaxation in our DFT code, with the learned potential PET-MAD choosing the steps, 12 runs (105 to 149 atoms): 79 to 316 s each on 16 vCPUs (AMD EPYC, Intel Xeon).", "r²SCAN+rVV10 single point in our DFT code, with a search for lower electronic states, 18 runs (105 to 149 atoms): 77 to 699 s each on 16 vCPUs (AMD EPYC, AMD EPYC 9R45, Intel Xeon, Intel Xeon 6975P-C, Intel Xeon Platinum 8259CL).", "r²SCAN+rVV10 relaxation of a molecule in our DFT code, with the learned potential PET-MAD choosing the steps (60 atoms): 102 s on 16 vCPUs (AMD EPYC).", "r²SCAN+rVV10 single point of a molecule in our DFT code, with a search for lower electronic states (60 atoms): 69 s on 16 vCPUs (AMD EPYC).", "search for the step's paths with the learned potential PET-MAD and D3(BJ) (149 atoms): 7,563 s on 16 vCPUs (Intel Xeon).", "searches for saddles and their ends with a learned potential, and not DFT, 3 runs (149 atoms): 35 to 432 s each on one shared H100.", "r²SCAN+rVV10 search for saddles and their ends in our DFT code, with the learned potential PET-MAD choosing the steps (149 atoms): 6,920 s on 16 vCPUs (Intel Xeon).", "r²SCAN+rVV10 relaxation of a molecule in our DFT code, with the learned potential PET-MAD choosing the steps, 2 runs (16 atoms): 21 to 139 s each on 8 vCPUs (AMD EPYC, Intel Xeon).", "r²SCAN+rVV10 single point of a molecule in our DFT code, with a search for lower electronic states, 3 runs (16 atoms): 25 to 81 s each on 8 vCPUs (AMD EPYC, Intel Xeon).", "rev-vdW-DF2 single point of a molecule in our DFT code, with a search for lower electronic states (16 atoms): 18 s on 8 vCPUs (AMD EPYC).", "RPBE single point of a molecule in our DFT code, with a search for lower electronic states (16 atoms): 11 s on 8 vCPUs (AMD EPYC).", "HSE06-D3(BJ) single point of a molecule in our DFT code, with a search for lower electronic states (16 atoms): 38 s on 8 vCPUs (AMD EPYC).", "rev-vdW-DF2 single point in our DFT code, with a search for lower electronic states (149 atoms): 89 s on 16 vCPUs (Intel Xeon).", "RPBE single point in our DFT code, with a search for lower electronic states (149 atoms): 77 s on 16 vCPUs (AMD EPYC).", "HSE06-D3(BJ) single point in our DFT code, with a search for lower electronic states (149 atoms): 17 s on one H100.", "rev-vdW-DF2 single points on 3 structures in our DFT code, with a search for lower electronic states (149 atoms): 221 s on 16 vCPUs (Intel Xeon).", "RPBE single points on 3 structures in our DFT code, with a search for lower electronic states (149 atoms): 340 s on 16 vCPUs (Intel Xeon).", "HSE06-D3(BJ) single points on 3 structures in our DFT code, with a search for lower electronic states (149 atoms): 49 s on one H100.", "r²SCAN+rVV10 single points on 3 structures in our DFT code, with a search for lower electronic states (149 atoms): 1,482 s on 16 vCPUs (AMD EPYC 9755).", "r²SCAN+rVV10 force constants by finite differences in our DFT code, 4 runs (133 to 149 atoms): 1,074 to 2,053 s each on 16 vCPUs (AMD EPYC, Intel Xeon).", "r²SCAN+rVV10 force constants by finite differences in our DFT code (16 atoms): 178 s on 8 vCPUs (AMD EPYC)."]}